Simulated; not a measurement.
{"formula": "TmNiAl4", "space_group": "Cmcm", "property": "plasma frequency and Fermi velocity", "method": {"name": "r²SCAN", "program": "Our DFT code and BoltzTraP2 26.3.1", "known_error": "In our tests on 28 metals, its plasma frequencies missed the measured ones by 13% in the median and were mostly too high, most of all in the magnets Fe and FeSn, at 1.7 and 2.6 times the measured."}, "notes": ["BoltzTraP2 interpolated the bands from 1224 irreducible k-points. The sums over the Fermi surface are at 300 K, without spin–orbit coupling. The plasma frequency is Drude's, unscreened. All electrons are taken to have one mean free path λ, which isn't calculated. Correlations that make electrons heavier are left out.", "The remaining notes are on the crystal's structure and ground state.", "Tm is calculated as trivalent, with its 4f electrons held in the core, so their moment and levels are left out. Its PAW file is pslibrary's, regenerated with an added f projector that was set by agreement with VASP."], "values": {"plasma_frequency_eV": 4.47, "rms_fermi_velocity_1e5_m_per_s": 6.22, "resistivity_times_mean_free_path_1e-16_ohm_m2": 16.5, "lowest_plasma_frequency_eV": 2.83, "highest_plasma_frequency_eV": 5.34, "resistivity_times_mean_free_path_along_best_axis_1e-16_ohm_m2": 12.0, "resistivity_times_mean_free_path_along_worst_axis_1e-16_ohm_m2": 35.5}, "structure": {"cell": {"a": 4.009, "b": 15.171, "c": 6.586}, "sites": [["Tm", "4c", 0, 0.3802, 0.25], ["Ni", "4c", 0, 0.7276, 0.25], ["Al", "4a", 0, 0, 0], ["Al", "4c", 0, 0.5758, 0.25], ["Al", "8f", 0, 0.1882, 0.0534]], "relaxed_in": "r²SCAN", "starting_structure": "a calculated one from the Materials Project"}, "ground_state": {"method": "r²SCAN", "program": "our DFT code", "energy_above_hull_meV_per_atom": 1, "magnetic_order_without_4f_moments": "none"}, "notes_on_the_results": {"notes": ["The plasma frequency is 5.34 eV along a, 4.83 along c and 2.83 along b, with a root mean square of 4.47. On their own k-mesh, these sums have 0.33 states per eV and atom at the Fermi level.", "The resistivity times λ is 12.0 × 10⁻¹⁶ Ω m² along a, 14.3 along c and 35.5 along b, with a harmonic mean of 16.5."]}, "run_times": {"this_property": ["Our DFT code, r²SCAN single point with band energies, 7 runs (12 atoms, 240 k-points): from 11 s (bands at 201 k-points) to 62 s (bands at 1,224 k-points) on 16 vCPUs (AMD EPYC), summing to 2.2 min.", "BoltzTraP2, band interpolation and Boltzmann transport, 4 runs (12 atoms, 7 bands): from 6 s (80 irreducible k-points) to 11 s (1,224 irreducible k-points) on 4 vCPUs (AMD EPYC), summing to 30 s.", "Together these used 38 vCPU-minutes."]}}